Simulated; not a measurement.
{"material": "amorphous Ti₀.₉La₀.₁O₁.₉₅ on 4H-SiC", "family": "amorphous insulators on GaN and silicon carbide", "design": {"channel": "4H-SiC", "host": "Ti", "guest": "La", "share": 0.1, "nitrogen": 0}, "what": "one periodic stack of amorphous Ti₀.₉La₀.₁O₁.₉₅ and 4H-SiC(0001), with two interfaces", "formula": "La4Ti31C120H24O80Si120", "method": "Quenched from the melt with the learned potential PET-MAD, and partly relaxed in r²SCAN with the channel's inner planes held. The barriers use this stack's line-up, HSE06 edges for the channel, and dielectric-dependent PBE0 edges for the vibrating glass. The channel is two mirrored halves, whose backs are capped with hydrogen and face each other across a gap.", "check_against_measurements": {"summary": "Barriers for holes were compared with 18 photoemission values from three groups, mostly of simple oxides on GaN. A change of insulator within one group's values was 0.63 eV off, against 1.03 eV for predicting no change, but among the metal oxides alone it was hardly better than predicting no change. Barriers for electrons failed the same check (1.6 eV off, no better than no change), and oxynitrides, the interface's own dipole and the other properties are unchecked.", "properties": {"barrier for holes": {"bar": "missed, with an error in a change of 0.63 eV, where 0.5 was allowed and predicting no change gives 1.03", "least_change_taken_as_resolved": "0.65 eV"}}, "failed": {"barrier for electrons": "an error in a change of 1.63 eV, against a bar of 0.50 and 1.60 for predicting no change"}}, "known_limit": "Against 12 measured cases on GaN and SiC, ten of this method's conduction edges were within about 0.8 eV, as often high as low. MgO's was about 3 eV too low, and that of an oxide of Al and Ti 1.5 eV too high. So a change in the barrier for electrons between insulators was no better than predicting none.", "caveats": ["By our own rule, a cell is partly crystallised if its cations' strongest Bragg peak is over half a perfect crystal's. Glassy ones have 0.15 to 0.4 of it, and some lie between.", "The hybrid's gaps of these glasses can miss those of real films by about 2 eV either way. Silica's is 9.9 eV against a measured 8.9 (Afanas'ev and Stesmans, 2000), and MgO's barriers on GaN are 2.3 eV for holes and 0.1 for electrons, against a measured 1.2 and 2.8 (Supardan and colleagues, 2019)."], "quench_ps": 14.1, "partly_crystallised": false, "strongest_bragg_peak_of_the_cations": 0.316, "barriers_ev": {"electrons": -0.469, "holes": 2.081}, "r2scan_gap_at_one_k_point_ev": 1.492, "largest_force_left_ev_angstrom": 0.084, "structure_from_learned_potential": {"lattice_angstrom": [[9.228, 5.328, 0.0], [-9.228, 5.328, 0.0], [0.0, 0.0, 45.224]], "sites_fractional": [["Si", 0.9958, 0.499, 0.6055], ["Si", 0.1643, 0.8383, 0.6052], ["Si", 0.9954, 0.9996, 0.6046], ["Si", 0.1632, 0.337, 0.6057], ["Si", 0.3329, 0.6688, 0.6071], ["Si", 0.3349, 0.1687, 0.6058], ["Si", 0.4969, 0.4974, 0.6067], ["Si", 0.6666, 0.8401, 0.6066], ["Si", 0.4945, 0.9998, 0.6065], ["Si", 0.6657, 0.3368, 0.6069], ["Si", 0.8331, 0.6666, 0.6049], ["Si", 0.8351, 0.1684, 0.6064], ["C", 0.165, 0.6683, 0.5932], ["C", 0.3318, 0.002, 0.5912], ["C", 0.1661, 0.1687, 0.5931], ["C", 0.3331, 0.5022, 0.5927], ["C", 0.4981, 0.8349, 0.5926], ["C", 0.4999, 0.3344, 0.5917], ["C", 0.6643, 0.6684, 0.5937], ["C", 0.8317, 0.0026, 0.5911], ["C", 0.6654, 0.1677, 0.5939], ["C", 0.831, 0.4998, 0.5914], ["C", 0.9973, 0.834, 0.5909], ["C", 0.9974, 0.3346, 0.5911], ["Si", 0.1665, 0.6669, 0.5508], ["Si", 0.3332, 0.0004, 0.5501], ["Si", 0.1667, 0.1671, 0.5507], ["Si", 0.3335, 0.5006, 0.5507], ["Si", 0.4996, 0.8336, 0.5507], ["Si", 0.5001, 0.3334, 0.5503], ["Si", 0.666, 0.667, 0.5509], ["Si", 0.8328, 0.0005, 0.55], ["Si", 0.6664, 0.1669, 0.5511], ["Si", 0.8327, 0.4996, 0.5501], ["Si", 0.9995, 0.8333, 0.5498], ["Si", 0.9993, 0.3333, 0.55], ["C", 0.1667, 0.5, 0.5365], ["C", 0.3333, 0.8333, 0.5365], ["C", 0.1667, 1.0, 0.5365], ["C", 0.3333, 0.3333, 0.5365], ["C", 0.5, 0.6667, 0.5365], ["C", 0.5, 0.1667, 0.5365], ["C", 0.6667, 0.5, 0.5365], ["C", 0.8333, 0.8333, 0.5365], ["C", 0.6667, 1.0, 0.5365], ["C", 0.8333, 0.3333, 0.5365], ["C", 0.0, 0.6667, 0.5365], ["C", 0.0, 0.1667, 0.5365], ["Si", 0.1667, 0.5, 0.4946], ["Si", 0.3333, 0.8333, 0.4946], ["Si", 0.1667, 1.0, 0.4946], ["Si", 0.3333, 0.3333, 0.4946], ["Si", 0.5, 0.6667, 0.4946], ["Si", 0.5, 0.1667, 0.4946], ["Si", 0.6667, 0.5, 0.4946], ["Si", 0.8333, 0.8333, 0.4946], ["Si", 0.6667, 1.0, 0.4946], ["Si", 0.8333, 0.3333, 0.4946], ["Si", 0.0, 0.6667, 0.4946], ["Si", 0.0, 0.1667, 0.4946], ["C", 0.1667, 0.6667, 0.4807], ["C", 0.3333, 0.0, 0.4807], ["C", 0.1667, 0.1667, 0.4807], ["C", 0.3333, 0.5, 0.4807], ["C", 0.5, 0.8333, 0.4807], ["C", 0.5, 0.3333, 0.4807], ["C", 0.6667, 0.6667, 0.4807], ["C", 0.8333, 0.0, 0.4807], ["C", 0.6667, 0.1667, 0.4807], ["C", 0.8333, 0.5, 0.4807], ["C", 0.0, 0.8333, 0.4807], ["C", 0.0, 0.3333, 0.4807], ["Si", 0.1667, 0.6667, 0.4389], ["Si", 0.3333, 0.0, 0.4389], ["Si", 0.1667, 0.1667, 0.4389], ["Si", 0.3333, 0.5, 0.4389], ["Si", 0.5, 0.8333, 0.4389], ["Si", 0.5, 0.3333, 0.4389], ["Si", 0.6667, 0.6667, 0.4389], ["Si", 0.8333, 0.0, 0.4389], ["Si", 0.6667, 0.1667, 0.4389], ["Si", 0.8333, 0.5, 0.4389], ["Si", 0.0, 0.8333, 0.4389], ["Si", 0.0, 0.3333, 0.4389], ["C", 1.0, 0.5, 0.4251], ["C", 0.1667, 0.8333, 0.4251], ["C", 0.0, 0.0, 0.4251], ["C", 0.1667, 0.3333, 0.4251], ["C", 0.3333, 0.6667, 0.4251], ["C", 0.3333, 0.1667, 0.4251], ["C", 0.5, 0.5, 0.4251], ["C", 0.6667, 0.8333, 0.4251], ["C", 0.5, 1.0, 0.4251], ["C", 0.6667, 0.3333, 0.4251], ["C", 0.8333, 0.6667, 0.4251], ["C", 0.8333, 0.1667, 0.4251], ["Si", 1.0, 0.5, 0.3833], ["Si", 0.1667, 0.8333, 0.3833], ["Si", 0.0, 0.0, 0.3833], ["Si", 0.1667, 0.3333, 0.3833], ["Si", 0.3333, 0.6667, 0.3833], ["Si", 0.3333, 0.1667, 0.3833], ["Si", 0.5, 0.5, 0.3833], ["Si", 0.6667, 0.8333, 0.3833], ["Si", 0.5, 1.0, 0.3833], ["Si", 0.6667, 0.3333, 0.3833], ["Si", 0.8333, 0.6667, 0.3833], ["Si", 0.8333, 0.1667, 0.3833], ["C", 0.1667, 0.6667, 0.3693], ["C", 0.3333, 0.0, 0.3693], ["C", 0.1667, 0.1667, 0.3693], ["C", 0.3333, 0.5, 0.3693], ["C", 0.5, 0.8333, 0.3693], ["C", 0.5, 0.3333, 0.3693], ["C", 0.6667, 0.6667, 0.3693], ["C", 0.8333, 0.0, 0.3693], ["C", 0.6667, 0.1667, 0.3693], ["C", 0.8333, 0.5, 0.3693], ["C", 0.0, 0.8333, 0.3693], ["C", 0.0, 0.3333, 0.3693], ["H", 0.1667, 0.6667, 0.3457], ["H", 0.3333, 0.0, 0.3457], ["H", 0.1667, 0.1667, 0.3457], ["H", 0.3333, 0.5, 0.3457], ["H", 0.5, 0.8333, 0.3457], ["H", 0.5, 0.3333, 0.3457], ["H", 0.6667, 0.6667, 0.3457], ["H", 0.8333, 0.0, 0.3457], ["H", 0.6667, 0.1667, 0.3457], ["H", 0.8333, 0.5, 0.3457], ["H", 0.0, 0.8333, 0.3457], ["H", 0.0, 0.3333, 0.3457], ["Si", 0.999, 0.5031, 0.9991], ["Si", 0.1656, 0.8354, 0.9993], ["Si", 0.0025, 0.002, 0.0], ["Si", 0.1673, 0.3346, 0.9995], ["Si", 0.3348, 0.6663, 0.9989], ["Si", 0.3326, 0.1684, 0.0002], ["Si", 0.5011, 0.5035, 0.9999], ["Si", 0.6657, 0.8368, 0.9989], ["Si", 0.501, 0.004, 0.9995], ["Si", 0.6648, 0.3351, 0.0], ["Si", 0.8328, 0.6673, 1.0], ["Si", 0.8312, 0.1672, 0.9983], ["C", 0.1676, 0.6685, 0.0126], ["C", 0.3328, 0.0008, 0.0135], ["C", 0.1672, 0.1686, 0.0142], ["C", 0.334, 0.5011, 0.0138], ["C", 0.4993, 0.8355, 0.0132], ["C", 0.499, 0.3355, 0.0139], ["C", 0.6677, 0.6707, 0.0134], ["C", 0.8336, 0.0018, 0.0127], ["C", 0.6672, 0.1693, 0.0137], ["C", 0.8326, 0.5008, 0.0138], ["C", 0.9993, 0.8333, 0.0139], ["C", 0.9984, 0.3348, 0.0125], ["Si", 0.167, 0.667, 0.0551], ["Si", 0.3331, 0.9998, 0.0554], ["Si", 0.1669, 0.1672, 0.0557], ["Si", 0.3335, 0.5001, 0.0555], ["Si", 0.4998, 0.8336, 0.0552], ["Si", 0.4996, 0.3337, 0.0556], ["Si", 0.6669, 0.6677, 0.0554], ["Si", 0.8332, 0.0003, 0.0551], ["Si", 0.667, 0.1672, 0.0554], ["Si", 0.8333, 0.4999, 0.0556], ["Si", 0.9998, 0.8332, 0.0556], ["Si", 0.9993, 0.3335, 0.055], ["C", 0.1667, 0.5, 0.0695], ["C", 0.3333, 0.8333, 0.0695], ["C", 0.1667, 1.0, 0.0695], ["C", 0.3333, 0.3333, 0.0695], ["C", 0.5, 0.6667, 0.0695], ["C", 0.5, 0.1667, 0.0695], ["C", 0.6667, 0.5, 0.0695], ["C", 0.8333, 0.8333, 0.0695], ["C", 0.6667, 1.0, 0.0695], ["C", 0.8333, 0.3333, 0.0695], ["C", 0.0, 0.6667, 0.0695], ["C", 0.0, 0.1667, 0.0695], ["Si", 0.1667, 0.5, 0.1113], ["Si", 0.3333, 0.8333, 0.1113], ["Si", 0.1667, 1.0, 0.1113], ["Si", 0.3333, 0.3333, 0.1113], ["Si", 0.5, 0.6667, 0.1113], ["Si", 0.5, 0.1667, 0.1113], ["Si", 0.6667, 0.5, 0.1113], ["Si", 0.8333, 0.8333, 0.1113], ["Si", 0.6667, 1.0, 0.1113], ["Si", 0.8333, 0.3333, 0.1113], ["Si", 0.0, 0.6667, 0.1113], ["Si", 0.0, 0.1667, 0.1113], ["C", 0.1667, 0.6667, 0.1253], ["C", 0.3333, 0.0, 0.1253], ["C", 0.1667, 0.1667, 0.1253], ["C", 0.3333, 0.5, 0.1253], ["C", 0.5, 0.8333, 0.1253], ["C", 0.5, 0.3333, 0.1253], ["C", 0.6667, 0.6667, 0.1253], ["C", 0.8333, 0.0, 0.1253], ["C", 0.6667, 0.1667, 0.1253], ["C", 0.8333, 0.5, 0.1253], ["C", 0.0, 0.8333, 0.1253], ["C", 0.0, 0.3333, 0.1253], ["Si", 0.1667, 0.6667, 0.167], ["Si", 0.3333, 0.0, 0.167], ["Si", 0.1667, 0.1667, 0.167], ["Si", 0.3333, 0.5, 0.167], ["Si", 0.5, 0.8333, 0.167], ["Si", 0.5, 0.3333, 0.167], ["Si", 0.6667, 0.6667, 0.167], ["Si", 0.8333, 0.0, 0.167], ["Si", 0.6667, 0.1667, 0.167], ["Si", 0.8333, 0.5, 0.167], ["Si", 0.0, 0.8333, 0.167], ["Si", 0.0, 0.3333, 0.167], ["C", 1.0, 0.5, 0.1808], ["C", 0.1667, 0.8333, 0.1808], ["C", 0.0, 0.0, 0.1808], ["C", 0.1667, 0.3333, 0.1808], ["C", 0.3333, 0.6667, 0.1808], ["C", 0.3333, 0.1667, 0.1808], ["C", 0.5, 0.5, 0.1808], ["C", 0.6667, 0.8333, 0.1808], ["C", 0.5, 1.0, 0.1808], ["C", 0.6667, 0.3333, 0.1808], ["C", 0.8333, 0.6667, 0.1808], ["C", 0.8333, 0.1667, 0.1808], ["Si", 1.0, 0.5, 0.2227], ["Si", 0.1667, 0.8333, 0.2227], ["Si", 0.0, 0.0, 0.2227], ["Si", 0.1667, 0.3333, 0.2227], ["Si", 0.3333, 0.6667, 0.2227], ["Si", 0.3333, 0.1667, 0.2227], ["Si", 0.5, 0.5, 0.2227], ["Si", 0.6667, 0.8333, 0.2227], ["Si", 0.5, 1.0, 0.2227], ["Si", 0.6667, 0.3333, 0.2227], ["Si", 0.8333, 0.6667, 0.2227], ["Si", 0.8333, 0.1667, 0.2227], ["C", 0.1667, 0.6667, 0.2366], ["C", 0.3333, 0.0, 0.2366], ["C", 0.1667, 0.1667, 0.2366], ["C", 0.3333, 0.5, 0.2366], ["C", 0.5, 0.8333, 0.2366], ["C", 0.5, 0.3333, 0.2366], ["C", 0.6667, 0.6667, 0.2366], ["C", 0.8333, 0.0, 0.2366], ["C", 0.6667, 0.1667, 0.2366], ["C", 0.8333, 0.5, 0.2366], ["C", 0.0, 0.8333, 0.2366], ["C", 0.0, 0.3333, 0.2366], ["H", 0.1667, 0.6667, 0.2603], ["H", 0.3333, 0.0, 0.2603], ["H", 0.1667, 0.1667, 0.2603], ["H", 0.3333, 0.5, 0.2603], ["H", 0.5, 0.8333, 0.2603], ["H", 0.5, 0.3333, 0.2603], ["H", 0.6667, 0.6667, 0.2603], ["H", 0.8333, 0.0, 0.2603], ["H", 0.6667, 0.1667, 0.2603], ["H", 0.8333, 0.5, 0.2603], ["H", 0.0, 0.8333, 0.2603], ["H", 0.0, 0.3333, 0.2603], ["O", 0.877, 0.8433, 0.8651], ["Ti", 0.6681, 0.524, 0.9366], ["O", 0.5491, 0.3483, 0.9154], ["O", 0.7613, 0.7218, 0.8011], ["Ti", 0.6756, 0.0163, 0.9348], ["O", 0.6275, 0.6392, 0.9156], ["O", 0.5194, 0.5223, 0.9636], ["Ti", 0.7522, 0.1042, 0.7383], ["O", 0.6763, 0.8695, 0.6422], ["O", 0.616, 0.6473, 0.7485], ["O", 0.2599, 0.4774, 0.7578], ["O", 0.0146, 0.1737, 0.6878], ["La", 0.379, 0.9216, 0.8821], ["O", 0.0033, 0.1296, 0.8576], ["Ti", 0.1205, 0.6149, 0.848], ["O", 0.9296, 0.5142, 0.8547], ["O", 0.1626, 0.9039, 0.7921], ["Ti", 0.1255, 0.2837, 0.8368], ["O", 0.5896, 0.1181, 0.743], ["O", 0.3203, 0.3077, 0.6913], ["O", 0.1226, 0.1398, 0.9116], ["O", 0.0223, 0.0057, 0.9644], ["Ti", 0.2425, 0.7922, 0.7864], ["Ti", 0.4339, 0.6386, 0.748], ["O", 0.5148, 0.0238, 0.9633], ["O", 0.6192, 0.3423, 0.8169], ["O", 0.1223, 0.6482, 0.912], ["Ti", 0.104, 0.3113, 0.7706], ["O", 0.6676, 0.3552, 0.6432], ["O", 0.5316, 0.6172, 0.8527], ["O", 0.7347, 0.0371, 0.7011], ["Ti", 0.0176, 0.6813, 0.9371], ["O", 0.9361, 0.8021, 0.7411], ["O", 0.5189, 0.8395, 0.9151], ["O", 0.9204, 0.2604, 0.7525], ["O", 0.8425, 0.856, 0.6864], ["Ti", 0.4822, 0.3399, 0.6699], ["O", 0.7549, 0.5936, 0.8521], ["O", 0.7178, 0.9458, 0.7627], ["O", 0.4127, 0.9267, 0.8094], ["O", 0.1488, 0.5008, 0.6899], ["La", 0.0939, 0.4073, 0.9263], ["O", 0.0261, 0.8614, 0.9124], ["O", 0.6562, 0.8798, 0.8264], ["O", 0.3288, 0.7055, 0.8571], ["O", 0.6696, 0.1342, 0.8018], ["O", 0.3913, 0.15, 0.7804], ["Ti", 0.3339, 0.9964, 0.6676], ["Ti", 0.3015, 0.6755, 0.6828], ["O", 0.1368, 0.4432, 0.8616], ["Ti", 0.9187, 0.6816, 0.875], ["O", 0.3432, 0.5392, 0.9084], ["Ti", 0.1753, 0.0719, 0.7772], ["Ti", 0.9577, 0.0103, 0.8906], ["O", 0.9734, 0.9815, 0.6404], ["O", 0.1478, 0.3489, 0.641], ["O", 0.3119, 0.3629, 0.8523], ["O", 0.1725, 0.7426, 0.7475], ["Ti", 0.9691, 0.8285, 0.6657], ["O", 0.6499, 0.3378, 0.9638], ["Ti", 0.0183, 0.3419, 0.6693], ["La", 0.847, 0.4103, 0.7992], ["O", 0.9752, 0.6826, 0.691], ["Ti", 0.1593, 0.1536, 0.7055], ["O", 0.1613, 0.8622, 0.6409], ["Ti", 0.8345, 0.4882, 0.671], ["Ti", 0.5005, 0.1466, 0.8127], ["O", 0.3535, 0.1722, 0.6422], ["Ti", 0.1567, 0.0239, 0.9362], ["Ti", 0.4445, 0.1577, 0.7382], ["O", 0.3453, 0.6575, 0.9628], ["O", 0.4876, 0.4707, 0.6427], ["O", 0.9738, 0.9893, 0.7842], ["O", 0.651, 0.8412, 0.9622], ["O", 0.665, 0.4744, 0.692], ["O", 0.8528, 0.1686, 0.6427], ["O", 0.1922, 0.2336, 0.7993], ["O", 0.8491, 0.664, 0.641], ["O", 0.3337, 0.1591, 0.9638], ["Ti", 0.3475, 0.5498, 0.8684], ["O", 0.2804, 0.8349, 0.6918], ["O", 0.1533, 0.8367, 0.9626], ["Ti", 0.8137, 0.9962, 0.669], ["O", 0.1671, 0.337, 0.9639], ["O", 0.4294, 0.7716, 0.7723], ["O", 0.2354, 0.0282, 0.7368], ["O", 0.4674, 0.9931, 0.6424], ["O", 0.8167, 0.1552, 0.9619], ["Ti", 0.7155, 0.7438, 0.8392], ["Ti", 0.0957, 0.8165, 0.7228], ["O", 0.1351, 0.9766, 0.6878], ["O", 0.4463, 0.1507, 0.6933], ["O", 0.4374, 0.1256, 0.8506], ["O", 0.4308, 0.6844, 0.7098], ["O", 0.3335, 0.0533, 0.9161], ["O", 0.1173, 0.7785, 0.8609], ["O", 0.8318, 0.6539, 0.9635], ["O", 0.6105, 0.1212, 0.913], ["O", 0.977, 0.4821, 0.6417], ["O", 0.8606, 0.3596, 0.6889], ["La", 0.5383, 0.3806, 0.8637], ["O", 0.1302, 0.1834, 0.7446], ["Ti", 0.5018, 0.1782, 0.9373], ["Ti", 0.4932, 0.6816, 0.9357], ["Ti", 0.8241, 0.837, 0.7689], ["O", 0.8171, 0.0261, 0.9083], ["O", 0.5023, 0.346, 0.7389], ["O", 0.3379, 0.6747, 0.6432], ["O", 0.7932, 0.4932, 0.7556], ["Ti", 0.671, 0.514, 0.7343], ["O", 0.8447, 0.5774, 0.9107], ["Ti", 0.5876, 0.934, 0.7972], ["O", 0.0019, 0.5194, 0.9623], ["O", 0.0332, 0.3389, 0.8069], ["O", 0.1209, 0.6286, 0.8068]]}, "structure_after_r2scan": {"lattice_angstrom": [[9.228, 5.328, 0.0], [-9.228, 5.328, 0.0], [0.0, 0.0, 45.224]], "sites_fractional": [["Si", 0.996, 0.4963, 0.6054], ["Si", 0.1649, 0.8355, 0.6054], ["Si", 0.9964, 0.9971, 0.605], ["Si", 0.1639, 0.3346, 0.6058], ["Si", 0.3336, 0.6657, 0.607], ["Si", 0.3353, 0.1658, 0.606], ["Si", 0.4974, 0.4954, 0.6066], ["Si", 0.6669, 0.8366, 0.6066], ["Si", 0.4952, 0.9969, 0.6065], ["Si", 0.666, 0.3343, 0.6066], ["Si", 0.8338, 0.6648, 0.6053], ["Si", 0.8354, 0.1654, 0.6065], ["C", 0.1655, 0.6661, 0.5935], ["C", 0.3322, 0.9996, 0.5915], ["C", 0.1666, 0.1664, 0.5935], ["C", 0.3334, 0.4997, 0.5927], ["C", 0.4988, 0.8326, 0.5927], ["C", 0.4998, 0.3321, 0.5918], ["C", 0.665, 0.6661, 0.5938], ["C", 0.8324, 0.9999, 0.5914], ["C", 0.6658, 0.1654, 0.5941], ["C", 0.8315, 0.4983, 0.5916], ["C", 0.9982, 0.8321, 0.5912], ["C", 0.9978, 0.3322, 0.5913], ["Si", 0.1665, 0.6665, 0.5508], ["Si", 0.3332, 0.0, 0.5501], ["Si", 0.1668, 0.1666, 0.5508], ["Si", 0.3335, 0.5001, 0.5506], ["Si", 0.4997, 0.8332, 0.5507], ["Si", 0.5, 0.333, 0.5503], ["Si", 0.6661, 0.6665, 0.5509], ["Si", 0.833, 0.0001, 0.5501], ["Si", 0.6665, 0.1664, 0.5511], ["Si", 0.8328, 0.4994, 0.5501], ["Si", 0.9996, 0.833, 0.5499], ["Si", 0.9993, 0.3328, 0.5501], ["C", 0.1667, 0.5, 0.5365], ["C", 0.3333, 0.8333, 0.5365], ["C", 0.1667, 1.0, 0.5365], ["C", 0.3333, 0.3333, 0.5365], ["C", 0.5, 0.6667, 0.5365], ["C", 0.5, 0.1667, 0.5365], ["C", 0.6667, 0.5, 0.5365], ["C", 0.8333, 0.8333, 0.5365], ["C", 0.6667, 1.0, 0.5365], ["C", 0.8333, 0.3333, 0.5365], ["C", 0.0, 0.6667, 0.5365], ["C", 0.0, 0.1667, 0.5365], ["Si", 0.1667, 0.5, 0.4946], ["Si", 0.3333, 0.8333, 0.4946], ["Si", 0.1667, 1.0, 0.4946], ["Si", 0.3333, 0.3333, 0.4946], ["Si", 0.5, 0.6667, 0.4946], ["Si", 0.5, 0.1667, 0.4946], ["Si", 0.6667, 0.5, 0.4946], ["Si", 0.8333, 0.8333, 0.4946], ["Si", 0.6667, 1.0, 0.4946], ["Si", 0.8333, 0.3333, 0.4946], ["Si", 0.0, 0.6667, 0.4946], ["Si", 0.0, 0.1667, 0.4946], ["C", 0.1667, 0.6667, 0.4807], ["C", 0.3333, 0.0, 0.4807], ["C", 0.1667, 0.1667, 0.4807], ["C", 0.3333, 0.5, 0.4807], ["C", 0.5, 0.8333, 0.4807], ["C", 0.5, 0.3333, 0.4807], ["C", 0.6667, 0.6667, 0.4807], ["C", 0.8333, 0.0, 0.4807], ["C", 0.6667, 0.1667, 0.4807], ["C", 0.8333, 0.5, 0.4807], ["C", 0.0, 0.8333, 0.4807], ["C", 0.0, 0.3333, 0.4807], ["Si", 0.1667, 0.6667, 0.4389], ["Si", 0.3333, 0.0, 0.4389], ["Si", 0.1667, 0.1667, 0.4389], ["Si", 0.3333, 0.5, 0.4389], ["Si", 0.5, 0.8333, 0.4389], ["Si", 0.5, 0.3333, 0.4389], ["Si", 0.6667, 0.6667, 0.4389], ["Si", 0.8333, 0.0, 0.4389], ["Si", 0.6667, 0.1667, 0.4389], ["Si", 0.8333, 0.5, 0.4389], ["Si", 0.0, 0.8333, 0.4389], ["Si", 0.0, 0.3333, 0.4389], ["C", 1.0, 0.5, 0.4251], ["C", 0.1667, 0.8333, 0.4251], ["C", 0.0, 0.0, 0.4251], ["C", 0.1667, 0.3333, 0.4251], ["C", 0.3333, 0.6667, 0.4251], ["C", 0.3333, 0.1667, 0.4251], ["C", 0.5, 0.5, 0.4251], ["C", 0.6667, 0.8333, 0.4251], ["C", 0.5, 1.0, 0.4251], ["C", 0.6667, 0.3333, 0.4251], ["C", 0.8333, 0.6667, 0.4251], ["C", 0.8333, 0.1667, 0.4251], ["Si", 1.0, 0.5, 0.3833], ["Si", 0.1667, 0.8333, 0.3833], ["Si", 0.0, 0.0, 0.3833], ["Si", 0.1667, 0.3333, 0.3833], ["Si", 0.3333, 0.6667, 0.3833], ["Si", 0.3333, 0.1667, 0.3833], ["Si", 0.5, 0.5, 0.3833], ["Si", 0.6667, 0.8333, 0.3833], ["Si", 0.5, 1.0, 0.3833], ["Si", 0.6667, 0.3333, 0.3833], ["Si", 0.8333, 0.6667, 0.3833], ["Si", 0.8333, 0.1667, 0.3833], ["C", 0.1667, 0.6667, 0.3693], ["C", 0.3333, 0.0, 0.3693], ["C", 0.1667, 0.1667, 0.3693], ["C", 0.3333, 0.5, 0.3693], ["C", 0.5, 0.8333, 0.3693], ["C", 0.5, 0.3333, 0.3693], ["C", 0.6667, 0.6667, 0.3693], ["C", 0.8333, 0.0, 0.3693], ["C", 0.6667, 0.1667, 0.3693], ["C", 0.8333, 0.5, 0.3693], ["C", 0.0, 0.8333, 0.3693], ["C", 0.0, 0.3333, 0.3693], ["H", 0.1667, 0.6667, 0.3457], ["H", 0.3333, 0.0, 0.3457], ["H", 0.1667, 0.1667, 0.3457], ["H", 0.3333, 0.5, 0.3457], ["H", 0.5, 0.8333, 0.3457], ["H", 0.5, 0.3333, 0.3457], ["H", 0.6667, 0.6667, 0.3457], ["H", 0.8333, 0.0, 0.3457], ["H", 0.6667, 0.1667, 0.3457], ["H", 0.8333, 0.5, 0.3457], ["H", 0.0, 0.8333, 0.3457], ["H", 0.0, 0.3333, 0.3457], ["Si", 0.0001, 0.5017, 0.9994], ["Si", 0.167, 0.8342, 0.0001], ["Si", 0.0041, 0.0008, 0.0005], ["Si", 0.1681, 0.333, 0.0], ["Si", 0.3357, 0.6644, 0.9993], ["Si", 0.3343, 0.1672, 0.0005], ["Si", 0.5021, 0.5013, 0.0003], ["Si", 0.6666, 0.8347, 0.9995], ["Si", 0.502, 0.0024, 0.9998], ["Si", 0.666, 0.3334, 0.0003], ["Si", 0.8341, 0.6657, 0.0002], ["Si", 0.8323, 0.1648, 0.9985], ["C", 0.1688, 0.6671, 0.0129], ["C", 0.3341, 0.9998, 0.0137], ["C", 0.1687, 0.1677, 0.0144], ["C", 0.3349, 0.4995, 0.014], ["C", 0.5001, 0.8342, 0.0134], ["C", 0.5003, 0.3341, 0.014], ["C", 0.6686, 0.669, 0.0135], ["C", 0.8349, 0.0001, 0.0129], ["C", 0.6684, 0.1678, 0.0137], ["C", 0.8336, 0.4993, 0.0139], ["C", 0.0, 0.832, 0.0142], ["C", 0.9991, 0.3333, 0.0125], ["Si", 0.1672, 0.6667, 0.0552], ["Si", 0.3334, 0.9996, 0.0555], ["Si", 0.1673, 0.167, 0.0558], ["Si", 0.3337, 0.4997, 0.0555], ["Si", 0.4997, 0.8334, 0.0553], ["Si", 0.4996, 0.3334, 0.0557], ["Si", 0.6672, 0.6674, 0.0555], ["Si", 0.8334, 0.9999, 0.0552], ["Si", 0.6673, 0.167, 0.0554], ["Si", 0.8334, 0.4995, 0.0556], ["Si", 0.9997, 0.8328, 0.0557], ["Si", 0.9992, 0.3331, 0.055], ["C", 0.1667, 0.5, 0.0695], ["C", 0.3333, 0.8333, 0.0695], ["C", 0.1667, 1.0, 0.0695], ["C", 0.3333, 0.3333, 0.0695], ["C", 0.5, 0.6667, 0.0695], ["C", 0.5, 0.1667, 0.0695], ["C", 0.6667, 0.5, 0.0695], ["C", 0.8333, 0.8333, 0.0695], ["C", 0.6667, 1.0, 0.0695], ["C", 0.8333, 0.3333, 0.0695], ["C", 0.0, 0.6667, 0.0695], ["C", 0.0, 0.1667, 0.0695], ["Si", 0.1667, 0.5, 0.1113], ["Si", 0.3333, 0.8333, 0.1113], ["Si", 0.1667, 1.0, 0.1113], ["Si", 0.3333, 0.3333, 0.1113], ["Si", 0.5, 0.6667, 0.1113], ["Si", 0.5, 0.1667, 0.1113], ["Si", 0.6667, 0.5, 0.1113], ["Si", 0.8333, 0.8333, 0.1113], ["Si", 0.6667, 1.0, 0.1113], ["Si", 0.8333, 0.3333, 0.1113], ["Si", 0.0, 0.6667, 0.1113], ["Si", 0.0, 0.1667, 0.1113], ["C", 0.1667, 0.6667, 0.1253], ["C", 0.3333, 0.0, 0.1253], ["C", 0.1667, 0.1667, 0.1253], ["C", 0.3333, 0.5, 0.1253], ["C", 0.5, 0.8333, 0.1253], ["C", 0.5, 0.3333, 0.1253], ["C", 0.6667, 0.6667, 0.1253], ["C", 0.8333, 0.0, 0.1253], ["C", 0.6667, 0.1667, 0.1253], ["C", 0.8333, 0.5, 0.1253], ["C", 0.0, 0.8333, 0.1253], ["C", 0.0, 0.3333, 0.1253], ["Si", 0.1667, 0.6667, 0.167], ["Si", 0.3333, 0.0, 0.167], ["Si", 0.1667, 0.1667, 0.167], ["Si", 0.3333, 0.5, 0.167], ["Si", 0.5, 0.8333, 0.167], ["Si", 0.5, 0.3333, 0.167], ["Si", 0.6667, 0.6667, 0.167], ["Si", 0.8333, 0.0, 0.167], ["Si", 0.6667, 0.1667, 0.167], ["Si", 0.8333, 0.5, 0.167], ["Si", 0.0, 0.8333, 0.167], ["Si", 0.0, 0.3333, 0.167], ["C", 1.0, 0.5, 0.1808], ["C", 0.1667, 0.8333, 0.1808], ["C", 0.0, 0.0, 0.1808], ["C", 0.1667, 0.3333, 0.1808], ["C", 0.3333, 0.6667, 0.1808], ["C", 0.3333, 0.1667, 0.1808], ["C", 0.5, 0.5, 0.1808], ["C", 0.6667, 0.8333, 0.1808], ["C", 0.5, 1.0, 0.1808], ["C", 0.6667, 0.3333, 0.1808], ["C", 0.8333, 0.6667, 0.1808], ["C", 0.8333, 0.1667, 0.1808], ["Si", 1.0, 0.5, 0.2227], ["Si", 0.1667, 0.8333, 0.2227], ["Si", 0.0, 0.0, 0.2227], ["Si", 0.1667, 0.3333, 0.2227], ["Si", 0.3333, 0.6667, 0.2227], ["Si", 0.3333, 0.1667, 0.2227], ["Si", 0.5, 0.5, 0.2227], ["Si", 0.6667, 0.8333, 0.2227], ["Si", 0.5, 1.0, 0.2227], ["Si", 0.6667, 0.3333, 0.2227], ["Si", 0.8333, 0.6667, 0.2227], ["Si", 0.8333, 0.1667, 0.2227], ["C", 0.1667, 0.6667, 0.2366], ["C", 0.3333, 0.0, 0.2366], ["C", 0.1667, 0.1667, 0.2366], ["C", 0.3333, 0.5, 0.2366], ["C", 0.5, 0.8333, 0.2366], ["C", 0.5, 0.3333, 0.2366], ["C", 0.6667, 0.6667, 0.2366], ["C", 0.8333, 0.0, 0.2366], ["C", 0.6667, 0.1667, 0.2366], ["C", 0.8333, 0.5, 0.2366], ["C", 0.0, 0.8333, 0.2366], ["C", 0.0, 0.3333, 0.2366], ["H", 0.1667, 0.6667, 0.2603], ["H", 0.3333, 0.0, 0.2603], ["H", 0.1667, 0.1667, 0.2603], ["H", 0.3333, 0.5, 0.2603], ["H", 0.5, 0.8333, 0.2603], ["H", 0.5, 0.3333, 0.2603], ["H", 0.6667, 0.6667, 0.2603], ["H", 0.8333, 0.0, 0.2603], ["H", 0.6667, 0.1667, 0.2603], ["H", 0.8333, 0.5, 0.2603], ["H", 0.0, 0.8333, 0.2603], ["H", 0.0, 0.3333, 0.2603], ["O", 0.8735, 0.8049, 0.8666], ["Ti", 0.6704, 0.5174, 0.9369], ["O", 0.5575, 0.3443, 0.9147], ["O", 0.7789, 0.6937, 0.8008], ["Ti", 0.6831, 0.0067, 0.9349], ["O", 0.6364, 0.6406, 0.9173], ["O", 0.5205, 0.5174, 0.9639], ["Ti", 0.7534, 0.0685, 0.7389], ["O", 0.6774, 0.8609, 0.6426], ["O", 0.6145, 0.6109, 0.7493], ["O", 0.2617, 0.4307, 0.7572], ["O", 0.0139, 0.1731, 0.6882], ["La", 0.3622, 0.886, 0.8859], ["O", 0.016, 0.091, 0.8569], ["Ti", 0.1286, 0.579, 0.8482], ["O", 0.943, 0.4786, 0.8611], ["O", 0.155, 0.8544, 0.7931], ["Ti", 0.1384, 0.2453, 0.8368], ["O", 0.5989, 0.0951, 0.7447], ["O", 0.3312, 0.3066, 0.6916], ["O", 0.1207, 0.1313, 0.912], ["O", 0.0272, 0.0057, 0.965], ["Ti", 0.2398, 0.7458, 0.7853], ["Ti", 0.4315, 0.5959, 0.7467], ["O", 0.5157, 0.02, 0.9635], ["O", 0.6333, 0.2979, 0.8162], ["O", 0.1341, 0.653, 0.9136], ["Ti", 0.112, 0.2626, 0.7714], ["O", 0.6665, 0.3503, 0.6432], ["O", 0.5425, 0.5806, 0.8554], ["O", 0.7331, 0.0188, 0.7006], ["Ti", 0.0217, 0.6814, 0.9381], ["O", 0.9533, 0.7808, 0.7427], ["O", 0.5189, 0.831, 0.916], ["O", 0.923, 0.217, 0.754], ["O", 0.8556, 0.8569, 0.688], ["Ti", 0.4859, 0.3369, 0.6684], ["O", 0.766, 0.5551, 0.8493], ["O", 0.7158, 0.9059, 0.7616], ["O", 0.4101, 0.8833, 0.8074], ["O", 0.1496, 0.493, 0.6903], ["La", 0.0982, 0.4034, 0.927], ["O", 0.0354, 0.862, 0.9142], ["O", 0.6505, 0.8296, 0.8253], ["O", 0.3316, 0.6727, 0.8588], ["O", 0.6727, 0.0858, 0.8014], ["O", 0.389, 0.111, 0.7822], ["Ti", 0.3352, 0.9844, 0.6679], ["Ti", 0.3074, 0.6612, 0.6827], ["O", 0.1476, 0.4092, 0.8612], ["Ti", 0.9242, 0.6423, 0.8739], ["O", 0.3471, 0.5234, 0.9095], ["Ti", 0.1761, 0.0196, 0.7765], ["Ti", 0.9609, 0.9809, 0.8923], ["O", 0.9773, 0.9782, 0.6412], ["O", 0.15, 0.3445, 0.6413], ["O", 0.3218, 0.3267, 0.8538], ["O", 0.159, 0.6839, 0.7474], ["Ti", 0.9761, 0.8235, 0.6665], ["O", 0.6524, 0.3347, 0.964], ["Ti", 0.017, 0.3373, 0.6686], ["La", 0.8512, 0.3577, 0.7948], ["O", 0.9762, 0.6695, 0.6902], ["Ti", 0.1611, 0.1492, 0.7022], ["O", 0.1621, 0.8569, 0.6415], ["Ti", 0.8341, 0.4808, 0.6706], ["Ti", 0.5042, 0.1028, 0.8124], ["O", 0.3558, 0.1664, 0.6427], ["Ti", 0.1659, 0.0286, 0.9377], ["Ti", 0.4465, 0.1222, 0.7378], ["O", 0.347, 0.6532, 0.9632], ["O", 0.4897, 0.4699, 0.6429], ["O", 0.9783, 0.9679, 0.7843], ["O", 0.6526, 0.8366, 0.9628], ["O", 0.6612, 0.4559, 0.6929], ["O", 0.8533, 0.1629, 0.6429], ["O", 0.2009, 0.1924, 0.7992], ["O", 0.85, 0.6622, 0.6416], ["O", 0.338, 0.1588, 0.964], ["Ti", 0.3559, 0.5174, 0.8695], ["O", 0.2821, 0.8188, 0.6922], ["O", 0.1562, 0.8351, 0.9634], ["Ti", 0.817, 0.988, 0.6681], ["O", 0.1674, 0.3329, 0.9643], ["O", 0.4243, 0.7249, 0.7714], ["O", 0.2514, 0.9679, 0.7399], ["O", 0.469, 0.9861, 0.6427], ["O", 0.819, 0.1493, 0.9619], ["Ti", 0.7242, 0.7071, 0.8396], ["Ti", 0.1052, 0.7818, 0.7235], ["O", 0.1461, 0.9746, 0.6888], ["O", 0.4456, 0.1313, 0.6948], ["O", 0.4449, 0.0846, 0.8503], ["O", 0.4324, 0.6568, 0.7094], ["O", 0.34, 0.0483, 0.9164], ["O", 0.1198, 0.7443, 0.8595], ["O", 0.8352, 0.6517, 0.9637], ["O", 0.621, 0.117, 0.9137], ["O", 0.9759, 0.476, 0.6417], ["O", 0.8613, 0.3534, 0.6888], ["La", 0.5471, 0.3405, 0.8624], ["O", 0.1452, 0.1402, 0.7422], ["Ti", 0.5103, 0.1711, 0.9373], ["Ti", 0.4961, 0.6731, 0.9369], ["Ti", 0.8331, 0.8083, 0.7692], ["O", 0.8201, 0.0027, 0.9092], ["O", 0.4958, 0.3092, 0.7417], ["O", 0.3398, 0.6668, 0.6432], ["O", 0.794, 0.4575, 0.7546], ["Ti", 0.6626, 0.474, 0.7354], ["O", 0.8506, 0.5706, 0.9117], ["Ti", 0.5851, 0.887, 0.7961], ["O", 0.0045, 0.5171, 0.9626], ["O", 0.0452, 0.3008, 0.8067], ["O", 0.1212, 0.5858, 0.8071]]}, "definitions": "The barrier for holes is the channel's valence edge less the insulator's, and that for electrons is the insulator's conduction edge less the channel's. By our own rule, the glass's valence edge passes over one filled level for every 20 anions, which in oxides usually puts it 0.2 to 0.7 eV under the highest, and with nitrogen can put it further. Its conduction edge passes over up to as many empty levels that are spread over fewer than ten atoms.", "run_times": ["r²SCAN and HSE06 on the channel's crystal (8 atoms): 8 s on 16 vCPUs (Intel Xeon).", "melt, quench and vibrations of the glass with PET-MAD, 6 runs (103 atoms): 2,881 to 3,139 s each on 4 vCPUs (AMD EPYC).", "r²SCAN relaxation of the glass in the DFT code, 6 runs (103 atoms): 162 to 531 s each on 16 vCPUs (AMD EPYC, Intel Xeon).", "levels of the glass in the DFT code, once with HSE06 and twice with dielectric-dependent PBE0, 6 runs (103 atoms): 287 to 853 s each on 16 vCPUs (AMD EPYC, Intel Xeon).", "melt and quench of the insulator on the channel with PET-MAD, 10 runs (283 atoms): 866 to 1,458 s each on 16 vCPUs (AMD EPYC, Intel Xeon).", "r²SCAN relaxation of the stack in the DFT code, 10 runs (379 atoms): 269 to 809 s each on 16 vCPUs (Intel Xeon)."]}